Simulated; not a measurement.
{"formula": "BaCuP2O7", "space_group": "P-1", "property": "orbital make-up of the electronic states", "method": {"name": "r²SCAN+U (U = 3 eV on Cu), with Löwdin's projections of the states", "program": "our DFT code", "known_error": "In our tests on eleven compounds of Cr to Ni, VASP's U, which acts on other orbitals than our DFT code's, gave the d states 1 to 9 points more of the valence edge, in one made the lowest empty state another band's, and moved the d states' centre up by up to 0.4 eV and the anion's p down by up to 0.6 in the five where those were compared, while another choice of orbitals often changes a share by 10 to 60% of itself."}, "notes": ["Our DFT code projects the states on free atoms' orbitals, made orthogonal by Löwdin's method, and our own script averages over energy, so counts and shares are approximate.", "A shell's centre is the mean energy of the middle 80% of its filled states, over all its element's atoms, and its marks are the means around their 10% and 90% points. Its count includes its share of the bonds, so a formally empty shell has one too.", "What a shell has below the lowest energy that is counted, as in the 2s bands of N, O and F, is left out, so its count can be short.", "Energies are from the valence-band top, and states are counted down to −12 eV, or −17 for Ba 5p. A shell may have gaps between its marks, so its centre is a mean and needn't be a level. Weight in a distant band can pull a mark far out, and the centre too.", "The U lowers the filled states of the shell that it acts on and raises the empty ones, so these figures depend on its size.", "The shares of the highest filled and the lowest empty state are means over any states that are degenerate with them. Those within 0.3 eV can differ, since a flatter band nearby can outweigh that state.", "The rest of the states lies in shells that aren't named, such as most elements' outer s, or in no orbital, as between the atoms. Most metals' empty p shells aren't projected on, so their neighbours' counts and shares take in part of that weight.", "The empty d shell of Ba is projected on for the shares, and not for the counts.", "The d shell of Ba is wide enough to take in part of the neighbours' states, so its weight in the filled states can be too high.", "These states are calculated without spin–orbit coupling, which would split Ba 5p.", "The remaining notes are on the crystal's structure and ground state.", "In our tests on ten oxides and oxychlorides of divalent Cu, the gap in r²SCAN with a U missed measured ones by 0.4 eV on average, and was from 1.0 too narrow to 0.4 too wide.", "r²SCAN+U can choose the wrong magnetic order, or give one to a crystal that really has none."], "caution": "The crystal's structure or ground state is in some doubt; see the notes after the results.", "values": {"filled_shells": {"Ba 5p": {"electrons_per_atom": 6.0, "centre_eV": -10.1, "lower_mark_eV": -10.4, "upper_mark_eV": -8.6}, "Cu 3d": {"electrons_per_atom": 9.2, "centre_eV": -3.06, "lower_mark_eV": -5.3, "upper_mark_eV": -1.2}, "P 3p": {"electrons_per_atom": 1.1, "centre_eV": -5.23, "lower_mark_eV": -8.6, "upper_mark_eV": -2.1}, "O 2p": {"electrons_per_atom": 5.1, "centre_eV": -2.87, "lower_mark_eV": -6.7, "upper_mark_eV": -0.6}}, "shares_within_0.3_eV_of_the_valence_band_top_percent": {"O 2p": 89, "Cu 3d": 9, "Ba 5d": 1, "the rest": 2}, "shares_within_0.3_eV_of_the_conduction_band_bottom_percent": {"Cu 3d": 71, "O 2p": 22, "P 3p": 1, "the rest": 5}, "shares_of_the_highest_filled_state_percent": {"O 2p": 89, "Cu 3d": 9, "the rest": 1}, "shares_of_the_lowest_empty_state_percent": {"Cu 3d": 72, "O 2p": 20, "P 3p": 2, "Ba 5d": 1, "the rest": 6}}, "structure": {"cell": {"a": 5.232, "b": 7.408, "c": 7.597, "alpha": 77.09, "beta": 91.39, "gamma": 84.3}, "sites": [["Ba", "2i", 0.3053, 0.2766, 0.0724], ["Cu", "2i", 0.3198, 0.1416, 0.598], ["P", "2i", 0.211, 0.6888, 0.5984], ["P", "2i", 0.1894, 0.7665, 0.217], ["O", "2i", -0.0712, 0.8815, 0.2111], ["O", "2i", -0.0633, 0.781, 0.6019], ["O", "2i", 0.2822, 0.5232, 0.7493], ["O", "2i", 0.2262, 0.6212, 0.4102], ["O", "2i", 0.2015, 0.6559, 0.0727], ["O", "2i", 0.4127, 0.8885, 0.205], ["O", "2i", 0.408, 0.8336, 0.5847]], "relaxed_in": "r²SCAN+U (U = 3 eV on Cu)", "starting_structure": "a calculated one from the Open Quantum Materials Database"}, "ground_state": {"method": "r²SCAN+U", "program": "our DFT code", "energy_above_hull_meV_per_atom": 0, "magnetic_order": "antiferromagnetic"}, "notes_on_the_results": {"notes": ["The highest energy at which Ba 5p holds most of the states is −9.94 eV, and the next band begins 0.35 eV above that.", "The remaining notes are on the crystal's structure and ground state.", "The crystal's relaxation moved far from the starting structure.", "The electrons with a U may settle in several states, and this is the lowest that a search found in this cell."]}, "run_times": {"this_property": ["Our DFT code, r²SCAN+U single point with density of states, 2 runs (44 atoms, 36 k-points, 392-point k-mesh for the density of states, spin-polarised): 4.5 to 4.6 min each on 16 vCPUs (AMD EPYC).", "Of these, the runs added for the analysis of the shells (methods run: r²SCAN+U) used 71 vCPU-minutes.", "Of these, the runs added for the analysis of the band edges (methods run: r²SCAN+U) used 74 vCPU-minutes.", "A calculation may also rest on runs that weren't added for it."]}}